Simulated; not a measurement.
{"formula": "C12H13NO3", "space_group": "P2_1", "property": "refractive index and optical absorption", "method": {"name": "r²SCAN+rVV10 by independent particles, moved to HSE06's gap, without excitons, local fields, phonons or spin–orbit coupling", "program": "dft", "known_error": "In our tests on three crystals of molecules or rare-gas atoms the refractive index was 6 to 9% too high, partly because their relaxed cells are denser than the measured ones."}, "notes": ["Local fields, which are strong in a molecule or a molecular ion, would lower the index most along its bonds, and can halve the birefringence, though they hardly changed a carbonate's.", "The onsets rest on HSE06's gap, which is too narrow in such crystals, and leave out excitons, which lower a real edge and so take back much of that error, or reverse it. In our two tests, that gap lay 0.3 and 0.4 eV above the measured edge of absorption.", "Coordinates of k are in the reciprocal axes of the conventional cell.", "The remaining notes are on the crystal's structure and ground state.", "In a crystal of molecules, the gap in r²SCAN+rVV10 was typically 35 to 45% narrower than by G₀W₀ in our tests."], "values": {"refractive_index_at_long_wavelengths": 1.72, "electronic_permittivity": 2.95, "refractive_index_at_589_nm": 1.75, "refractive_index_at_589_nm_by_polarisation": {"at 24° from a": 1.6, "along b": 1.77, "at 14° from c": 1.87}, "birefringence_at_long_wavelengths": 0.236, "birefringence_at_589_nm": 0.267, "abbe_number": 27, "onset_of_direct_absorption_at_1_per_μm_eV": 4.81, "onset_above_band_gap_eV": 0.01, "onset_of_direct_absorption_at_10_per_μm_eV": 4.81, "direct_absorption_at_589_nm_per_μm": 0, "efficiency_of_an_ideal_solar_cell_0.5_μm_thick_by_direct_absorption_percent": 0.0}, "structure": {"cell": {"a": 8.174, "b": 5.08, "c": 12.363, "beta": 99.88}, "sites": [["C", "2a", 0.0275, 0, 0.1281], ["C", "2a", 0.132, 0.7226, 0.6283], ["C", "2a", 0.1581, 0.6807, 0.5217], ["C", "2a", 0.1869, 0.8838, 0.104], ["C", "2a", 0.2034, 0.9383, 0.6878], ["C", "2a", 0.2542, 0.8565, 0.4727], ["C", "2a", 0.2786, 0.7986, 0.3587], ["C", "2a", 0.3, 0.1134, 0.6393], ["C", "2a", 0.3247, 0.0747, 0.532], ["C", "2a", 0.3454, 0.1619, 0.0149], ["C", "2a", 0.3446, 0.9568, 0.1872], ["C", "2a", 0.4104, 0.1969, 0.1353], ["H", "2a", -0.0112, 0.8942, 0.1961], ["H", "2a", 0.0711, 0.4768, 0.9425], ["H", "2a", 0.0405, 0.2091, 0.1488], ["H", "2a", 0.055, 0.5864, 0.6644], ["H", "2a", 0.1036, 0.5131, 0.475], ["H", "2a", 0.1747, 0.6713, 0.0938], ["H", "2a", 0.1853, 0.9708, 0.7717], ["H", "2a", 0.3048, 0.1918, 0.3231], ["H", "2a", 0.3547, 0.2827, 0.685], ["H", "2a", 0.3593, 0.3787, 0.1636], ["H", "2a", 0.4001, 0.2132, 0.4953], ["H", "2a", 0.4326, 0.7954, 0.1888], ["H", "2a", 0.455, 0.7138, 0.8502], ["O", "2a", 0.2207, 0.9843, 0.9997], ["O", "2a", 0.2646, 0.5722, 0.3204], ["O", "2a", 0.3875, 0.2726, 0.9379], ["N", "2a", 0.3164, 1.0029, 0.2979]], "relaxed_in": "r²SCAN+rVV10", "starting_structure": "a measured one from the Crystallography Open Database"}, "ground_state": {"method": "r²SCAN+rVV10", "program": "dft", "energy_above_hull_meV_per_atom": 158, "magnetic_order": "none"}, "notes_on_the_results": {"notes": ["Every transition is moved up by 0.76 eV, which makes the least direct gap 4.81 eV, as in HSE06. That is also its band gap, to within 0.02 eV.", "The transition across r²SCAN+rVV10's least direct gap, at a point near k = (0, 0.47, 0.5), is allowed: its Kane energy 2|p|²/m is 1.17 eV, as a mean over polarisations. Several states lie at each end, and the Kane energy is summed over those at one end.", "Up to 12 eV, the mean ε₂, smoothed by 0.1 eV, has peaks of 3.8 at 5.2 eV, 2.9 at 5.6 eV, 2.7 at 6.0 eV and 2.1 at 7.5 eV.", "The remaining notes are on the crystal's structure and ground state.", "Its volume ends 5% smaller than in the measured structure from which it began. The calculation leaves out thermal and zero-point expansion."]}, "run_times": {"this_property": ["HSE06 single point with band energies (58 atoms, 12 k-points, bands at 11 k-points): 21 s on 16 vCPUs (AMD EPYC).", "r²SCAN+rVV10 single point with independent-particle optics (58 atoms, 36 k-points, 18-point k-mesh for the optics, 214 bands, k·p interpolation between the k-points): 20 s on 16 vCPUs (AMD EPYC).", "r²SCAN+rVV10 single point with independent-particle optics (58 atoms, 36 k-points, 1 k-point for the optics, 84 empty bands): 45 s on 16 vCPUs (Intel Xeon).", "Together these used 23 vCPU-minutes."]}}